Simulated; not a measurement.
{"title": "The residual resistivity of NiSi2 (fluorite) with Cu on sites of Si, 12.1 for each 100 of all its sites, which is 18% of its Si sites", "composition, at.%": {"Ni": 33.3, "Si": 54.6, "Cu": 12.1}, "the perfect crystal": "NiSi2 (fluorite), Fm-3m (225)", "series": ["The residual resistivity of NiSi2 (fluorite) with Cu on sites of Si", "The residual resistivity of NiSi2 (fluorite) with defects, about 12 for each 100 of all the crystal's sites", "The residual resistivity of silicides with Cu on sites of Si, about 12 for each 100 of all the crystal's sites"], "method": "The Kubo–Greenwood formula, summed by our own script on the levels and velocities of plane-wave PAW DFT in VASP 6.6.1, in r²SCAN, PBEsol and LDA, all on structures that PBEsol relaxed at 400 eV on 2×2×2 k-points. Each method has one self-consistent run on each cell, on 8 other inequivalent k-points, at 400 eV, with a Gaussian smearing of 0.1 eV and the PBE PAW datasets Si, Ni and Cu. These cells have no spin, since PBEsol, begun with parallel moments, had kept none over 0.15 μB by the end of its relaxation, though its iterations can lose weak ones. A periodic cell conducts perfectly by itself, so each one's conductivity, as a mean over directions, was summed with an added scattering rate η of 0.1 to 0.5 eV (a Lorentzian's half width), and fitted to 1/(ρ + aη) + cη. The result is the cells' mean ρ, and the extrapolation is our own. The atoms are at rest, so it leaves out phonons, as well as grain boundaries, surfaces, spin–orbit coupling and localisation beyond the cell.", "structures found by": "Three supercells of different shapes each had 69 Ni and 138 Si sites. In each, 25 random Si atoms were replaced by Cu. Each cell was shaken and relaxed on the learned potential PET-MAD, and PBEsol then relaxed its atoms and its cell. The disorder is frozen in, and wasn't annealed. We didn't calculate whether the crystal would hold so much, or would hold it in this form, so a real film may instead have other defects, clusters or a second phase.", "our tests": "We compared about 680 of our results with about 3 defects for each 100 sites, in PBEsol, with the dilute limit by another method and program, which they needn't match exactly. In hosts with ample carriers, about 530 defects with no spin gave a median of 0.99 times that limit, with four fifths between 0.78 and 1.22 times, and all between 0.3 and 2.5. Another 70 weak scatterers, whose limit is under 5 µΩ·cm, gave 0.8 to 2.3 times, and 34 that were run with spin 0.2 to 1.9. In semimetals and other hosts with few carriers, 46 gave 0.1 to 3.3 times. That leaves out the cases that we call unresolved and ten whose guests lay in another place, and no larger amount was compared. The functionals share these errors, so their spread is no bound on them.", "lab check": "This method narrowly passed its lab check on crystals. r²SCAN (or PBEsol, for three with moments) was off by a factor of 1.32 on average, where our limit for passing is 1.35, against the measured residual resistivities of 21 crystals with 2 to 26% of vacancies or solutes. It gave 0.6 to 1.3 times the measured value, but 3.5 times for one nitride whose perfect crystal is unstable. It put in the right order all ten pairs that differ only in amount, and whose measured values differ by over 20%. None had interstitials or exchanged atoms, and none was of NiAl, TiN, Ru, Mo, Rh or Ir.", "doubts": ["Some of these results are doubtful; see the notes after them."], "results": {"r²SCAN": {"the residual resistivity, in µΩ·cm": 47.6, "the same from each cell alone, µΩ·cm": [39.3, 65.7, 37.6], "the same from η of 0.2 to 0.6 eV, µΩ·cm": 49.5, "the same for the perfect crystal, which should give zero, µΩ·cm": 1.5, "states at the Fermi level, per eV and atom": 0.29, "the perfect crystal's states there": 0.26}, "PBEsol": {"the residual resistivity, in µΩ·cm": 44.2, "the same from each cell alone, µΩ·cm": [36.7, 61.1, 34.7], "the same from η of 0.2 to 0.6 eV, µΩ·cm": 45.9, "the same for the perfect crystal, which should give zero, µΩ·cm": 0.9, "states at the Fermi level, per eV and atom": 0.31, "the perfect crystal's states there": 0.31}, "LDA": {"the residual resistivity, in µΩ·cm": 43.6, "the same from each cell alone, µΩ·cm": [36.2, 60.6, 34.0], "the same from η of 0.2 to 0.6 eV, µΩ·cm": 45.3, "the same for the perfect crystal, which should give zero, µΩ·cm": 0.8, "states at the Fermi level, per eV and atom": 0.31, "the perfect crystal's states there": 0.31}}, "the methods' range, as % of their mean": 9, "the resistivity over the number of defects for each 100 of all the sites, µΩ·cm": {"r²SCAN": 3.9, "PBEsol": 3.7, "LDA": 3.6}, "each element's rough share of the states at the Fermi level within the atoms' spheres, in r²SCAN, %": {"Ni": 58, "Si": 25, "Cu": 17}, "the relaxed cells, in PBEsol": {"density, g/cm³": 5.5, "the perfect crystal's density, g/cm³": 4.87, "swelling over the perfect crystal with as many sites, % by volume (unsure by 0.5 points or more)": -1.5, "the largest principal strain of any cell against the perfect crystal, at equal volumes, % (unsure by up to 2 points)": 0.5, "rms move of the atoms from their sites, Å": 0.11, "shortest and typical distance from an atom of the first element to the nearest of the second, Å": {"Cu–Cu": [2.6, 2.75], "Cu–Ni": [2.32, 2.39], "Cu–Si": [2.46, 2.55], "Ni–Ni": [3.54, 3.64], "Ni–Si": [2.21, 2.26], "Si–Si": [2.57, 2.66]}}, "the first cell": {"vectors, Å": [[5.377, -8.084, 8.077], [-10.709, -8.031, -2.669], [8.03, -8.025, -10.687]], "atoms, Å": [["Si", 1.36, -14.7, -9.25], ["Si", 3.99, -12.17, -6.69], ["Si", 4.05, -11.93, -9.37], ["Si", 6.76, -9.32, -6.52], ["Si", 6.59, -9.43, -9.38], ["Si", -1.31, -14.66, -9.36], ["Si", 1.33, -17.42, -6.61], ["Si", 4.07, -14.85, -4.08], ["Si", 6.65, -11.99, -3.99], ["Si", 6.63, -12.04, -6.8], ["Si", -1.38, -17.4, -6.67], ["Si", 6.68, -14.64, -1.3], ["Si", 6.8, -14.69, -4.03], ["Si", 9.29, -12.08, -1.26], ["Si", 9.47, -12.2, -4.03], ["Si", 1.36, -17.43, -3.84], ["Si", 6.77, -17.44, -1.24], ["Si", 4.07, -6.71, -6.65], ["Si", 9.38, -14.89, -1.28], ["Si", 1.46, -20.11, -1.27], ["Si", 1.34, -20.15, -4.03], ["Si", 3.97, -17.49, -1.37], ["Si", 1.32, -9.36, -6.71], ["Si", -1.23, -14.74, -6.56], ["Si", 1.34, -12.15, -6.54], ["Si", 4.12, -9.35, -4.02], ["Si", 4.03, -9.4, -6.77], ["Si", -3.99, -14.77, -6.57], ["Si", -3.96, -14.69, -9.33], ["Si", -1.35, -12.07, -6.7], ["Si", 1.35, -14.67, -4.01], ["Si", 3.98, -12.03, -3.89], ["Si", 6.72, -9.52, -1.41], ["Si", -1.33, -14.82, -3.89], ["Si", 4.0, -14.75, 1.35], ["Si", 4.03, -14.65, -1.32], ["Si", 6.73, -12.02, 1.32], ["Si", -1.32, -17.42, -1.32], ["Si", 1.21, -14.84, -1.29], ["Si", 6.71, -14.78, 1.38], ["Si", -6.66, -12.09, -6.56], ["Si", 9.43, -12.13, 1.46], ["Si", 1.37, -17.42, 1.35], ["Si", -3.97, -12.08, -6.62], ["Si", -1.33, -9.35, -4.04], ["Si", -1.35, -9.32, -6.73], ["Si", 1.31, -6.73, -4.07], ["Si", -1.24, -12.05, -3.99], ["Si", 1.38, -9.33, -1.32], ["Si", 1.35, -9.44, -4.04], ["Si", 3.98, -6.63, -1.28], ["Si", 4.03, -6.73, -4.01], ["Si", -4.06, -12.06, -3.9], ["Si", 1.21, -12.13, 1.34], ["Si", 1.43, -12.08, -1.41], ["Si", 4.05, -9.37, 1.47], ["Si", 4.06, -9.38, -1.24], ["Si", -4.0, -14.73, -3.9], ["Si", -1.38, -12.1, -1.26], ["Si", 1.32, -14.79, 1.45], ["Si", 4.07, -11.99, 4.02], ["Si", 4.0, -12.1, 1.25], ["Si", 6.65, -9.44, 4.02], ["Si", -1.36, -14.7, 1.39], ["Si", 1.35, -4.06, -4.02], ["Si", -6.7, -9.47, -4.03], ["Si", -1.35, -17.47, 1.43], ["Si", -4.0, -6.7, -3.89], ["Si", -3.98, -9.37, -4.03], ["Si", -1.44, -6.74, -1.35], ["Si", -1.32, -6.65, -4.03], ["Si", 1.44, -4.06, -1.22], ["Si", -1.3, -9.49, 1.39], ["Si", -1.3, -9.41, -1.35], ["Si", 1.37, -6.61, 1.41], ["Si", 1.35, -6.76, -1.34], ["Si", -6.71, -12.05, -1.32], ["Si", -4.02, -9.4, -1.31], ["Si", 1.4, -9.45, 4.02], ["Si", 1.37, -9.38, 1.35], ["Si", 4.02, -6.78, 4.2], ["Si", 4.06, -6.7, 1.43], ["Si", -3.93, -12.01, 1.32], ["Si", -1.37, -14.83, 4.09], ["Si", -4.01, -4.1, -1.36], ["Si", 1.37, -12.11, 4.05], ["Si", 4.06, -9.38, 6.63], ["Si", -4.07, -14.79, 4.07], ["Si", -3.96, -14.8, 1.32], ["Si", -1.36, -12.09, 4.0], ["Si", -9.36, -9.39, -3.98], ["Si", -6.57, -6.66, -1.36], ["Si", -6.68, -9.36, -1.29], ["Si", 4.0, -14.76, -9.41], ["Si", -1.27, -4.02, -1.28], ["Si", -9.37, -9.39, -1.21], ["Si", -4.0, -9.42, 1.38], ["Si", 6.66, -14.69, -6.73], ["Si", -1.32, -6.7, 1.34], ["Si", 9.38, -11.94, -6.75], ["Si", 1.2, -17.39, -9.33], ["Si", 3.95, -20.09, -6.6], ["Si", 6.7, -17.44, -3.98], ["Si", -1.26, -9.42, 4.04], ["Si", 1.33, -6.7, 4.12], ["Si", -6.65, -12.1, 1.48], ["Si", 3.98, -17.33, -6.54], ["Si", 6.72, -20.12, -3.97], ["Si", 9.32, -17.37, -3.89], ["Si", 12.06, -14.83, -1.37], ["Si", 4.03, -20.04, -3.89], ["Si", -1.33, -14.72, -12.05], ["Si", 1.26, -12.05, -9.29], ["Ni", 0.08, -15.93, -10.74], ["Ni", 2.63, -13.3, -10.61], ["Ni", 5.34, -10.68, -10.86], ["Ni", -0.01, -18.76, -7.96], ["Ni", 2.66, -16.18, -8.09], ["Ni", 5.31, -13.41, -8.1], ["Ni", 7.94, -10.61, -7.96], ["Ni", 2.66, -18.76, -5.26], ["Ni", 5.54, -16.08, -5.34], ["Ni", 7.97, -13.27, -5.45], ["Ni", 5.49, -18.77, -2.61], ["Ni", 7.91, -16.06, -2.61], ["Ni", 10.64, -13.45, -2.47], ["Ni", -2.73, -13.44, -10.79], ["Ni", -2.62, -15.9, -7.94], ["Ni", 0.01, -13.4, -7.94], ["Ni", 2.6, -10.79, -7.93], ["Ni", 5.45, -8.0, -7.93], ["Ni", 0.01, -16.12, -5.23], ["Ni", 2.78, -13.38, -5.23], ["Ni", 5.27, -10.77, -5.42], ["Ni", 0.03, -18.94, -2.59], ["Ni", 2.69, -15.95, -2.62], ["Ni", 5.37, -13.47, -2.78], ["Ni", 8.12, -10.84, -2.76], ["Ni", 5.35, -16.07, 0.02], ["Ni", 8.11, -13.5, 0.14], ["Ni", -5.3, -13.41, -7.95], ["Ni", -2.68, -10.71, -7.92], ["Ni", -2.64, -13.4, -5.25], ["Ni", -0.06, -10.64, -5.43], ["Ni", 2.68, -8.06, -5.37], ["Ni", -2.74, -16.17, -2.77], ["Ni", -0.02, -13.41, -2.61], ["Ni", 2.74, -10.55, -2.64], ["Ni", 5.3, -7.97, -2.57], ["Ni", -0.04, -16.12, 0.2], ["Ni", 2.56, -13.5, 0.07], ["Ni", 5.34, -10.63, 0.11], ["Ni", 5.36, -13.42, 2.66], ["Ni", 8.13, -10.85, 2.82], ["Ni", -5.26, -10.68, -5.38], ["Ni", -2.66, -7.99, -5.33], ["Ni", -5.39, -13.44, -2.62], ["Ni", -2.61, -10.66, -2.73], ["Ni", 0.0, -8.04, -2.71], ["Ni", 2.61, -5.47, -2.73], ["Ni", -2.67, -13.41, 0.11], ["Ni", 0.09, -10.68, -0.07], ["Ni", 2.69, -8.0, 0.07], ["Ni", -2.68, -16.14, 2.74], ["Ni", 0.03, -13.52, 2.84], ["Ni", 2.61, -10.84, 2.6], ["Ni", 5.31, -8.0, 2.78], ["Ni", 5.5, -10.85, 5.47], ["Ni", -8.03, -10.61, -2.59], ["Ni", -5.39, -8.12, -2.73], ["Ni", -2.58, -5.28, -2.74], ["Ni", -5.43, -10.68, 0.11], ["Ni", -2.6, -8.16, 0.07], ["Ni", 0.01, -5.51, -0.08], ["Ni", -5.18, -13.42, 2.62], ["Ni", -2.74, -10.66, 2.82], ["Ni", 0.05, -8.06, 2.7], ["Ni", 2.75, -5.42, 2.82], ["Ni", -2.67, -13.42, 5.4], ["Ni", 0.04, -10.79, 5.38], ["Ni", 2.59, -8.13, 5.37], ["Ni", 0.04, -0.09, 0.04], ["Cu", 4.02, -14.81, -6.67], ["Cu", -1.3, -17.3, -9.33], ["Cu", 1.4, -14.79, -6.61], ["Cu", 4.07, -17.38, -3.95], ["Cu", -1.35, -12.06, -9.38], ["Cu", 1.32, -11.98, -3.98], ["Cu", 4.02, -12.11, -1.3], ["Cu", 6.67, -9.37, -3.99], ["Cu", 1.33, -17.42, -1.28], ["Cu", 6.7, -12.09, -1.25], ["Cu", -1.3, -17.56, -3.94], ["Cu", -1.38, -14.83, -1.3], ["Cu", -3.97, -14.78, -1.3], ["Cu", 6.8, -9.4, 1.5], ["Cu", -3.99, -11.99, -1.3], ["Cu", -6.73, -12.05, -4.03], ["Cu", -1.27, -12.01, 1.43], ["Cu", 4.03, -9.53, 4.07], ["Cu", -3.99, -6.7, -1.32], ["Cu", -1.32, -4.01, 1.26], ["Cu", 1.35, -4.06, 1.39], ["Cu", 9.31, -14.69, -4.0], ["Cu", 1.33, -20.2, -6.63], ["Cu", 4.0, -9.37, -9.32], ["Cu", 12.07, -14.78, -3.96]]}, "notes_on_the_results": {"doubts": ["In r²SCAN, PBEsol and LDA the cells differ so much that the value is over 15% unsure."]}, "run_times": ["relaxations with the learned potential PET-MAD, and not DFT, 4 runs (207 atoms): 34 to 50 s each on 4 vCPUs (AMD EPYC, Intel Xeon).", "PBEsol test for moments, in VASP, 4 runs (207 atoms): 1,614 to 1,969 s each on 32 vCPUs (AMD EPYC, Intel Xeon).", "PBEsol relaxation, in VASP, 4 runs (207 atoms): 783 to 3,957 s each on 32 vCPUs (AMD EPYC, Intel Xeon).", "r²SCAN single point with optical matrix elements, in VASP, 6 runs (207 atoms): 1,593 to 6,009 s each on 32 vCPUs (AMD EPYC).", "PBEsol single point with optical matrix elements, in VASP, 6 runs (207 atoms): 1,306 to 2,674 s each on 32 vCPUs (AMD EPYC, Intel Xeon).", "LDA single point with optical matrix elements, in VASP, 6 runs (207 atoms): 1,118 to 2,866 s each on 32 vCPUs (AMD EPYC, Intel Xeon)."]}